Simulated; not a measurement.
{"material": "Cu(111) on Li₂O(110) (antifluorite structure)", "family": "metal films on oxides and halides", "design": {"metal": "Cu(111)", "substrate": "Li2O(110)"}, "interface": "Cu(111) on Li₂O(110) (antifluorite structure)", "metal_structure": "fcc", "model": "A clean film on a clean face, at 0 K. It is strained to a common cell with at least six of its atoms to a layer, and never to a smaller one or a multiple of that, even where the two lattices match, so it usually meets the face at many different sites. The work of adhesion is the work to part them, or twice the metal's surface energy if that is less. The contact angle follows from it by the Young–Dupré equation.", "method": "r²SCAN+rVV10 with PAW at 450 eV, in the DFT code. The learned potential PET-MAD searched for the face's reconstruction and the film's placing, and DFT relaxed the lowest that it found, with the ceramic's lower half held and the film's outer layers rigid. There is no dipole correction. Each material's crystal and surface energy, and an insulator's band edges, were calculated once beforehand, and aren't among this design's timed runs.", "check_against_measurements": {"summary": "The work of adhesion was compared with published wetting, mostly read at second hand (Harding 1970, Ogino 1973, Li 1992, Gladkikh 2015, and others). Nearly all is of liquid drops, whose works were divided by 0.78, the median ratio of the liquids' measured tensions to the calculated surface energies. On 46 pairs, changes were 0.73 J/m² off, against 0.84 for predicting none, but changes of substrate alone were no better than predicting none, and Fe, Co and Ni on silica came out about 1 J/m² too low. So the least change is supported only for a change of metal. A single contact angle, fitted to all pairs, does better, at 0.60. Pairs that reacted in the laboratory were left out, though some are allowed here, such as Ti on MgO. The angle was not scored, and the height and the barrier are unchecked. Three pairs that were found later, on Y₂O₃ and BaTiO₃, were missed by 0.4 to 0.6 J/m², and leave those figures nearly as they are. Only 16 of the listed crystals were compared, so the rest are unchecked, as are films of Sb, Bi and compounds.", "properties": {"work of adhesion": {"bar": "missed, with an error in a change of 0.73 J/m² where at most 0.45 was allowed, and 73% of signs right where 80% were needed", "least_change_taken_as_resolved": "0.8 J/m²"}}, "failed": {"a work of adhesion's change between two substrates": "an error in a change of 0.68 J/m², against a bar of 0.45 and 0.60 for predicting no change"}}, "work_of_adhesion_J_per_m2": 1.11, "work_to_part_J_per_m2": 1.11, "work_to_part_before_sides_relax_J_per_m2": 1.32, "work_to_part_by_PET_MAD_J_per_m2": 0.93, "given_back_as_sides_relax_J_per_m2": {"film": 0.14, "ceramic": 0.07}, "contact_angle_degrees": 114, "metal_surface_energy_J_per_m2": 1.85, "ceramic_surface_energy_mean_of_both_faces_J_per_m2": 1.21, "first_layer_above_highest_ceramic_atom_angstrom": 2.17, "first_layer_to_nearest_ceramic_atom": {"Cu–Li": {"least_angstrom": 2.55, "mean_angstrom": 2.67, "film_atoms": 8, "film_atoms_near_the_least": 8, "near_means_within_angstrom": 0.35}, "Cu–O": {"least_angstrom": 2.08, "mean_angstrom": 2.92, "film_atoms": 8, "film_atoms_near_the_least": 3, "near_means_within_angstrom": 0.35}}, "in_the_top_angstrom_of_a_cell_of_the_bare_face": "2 Li and 1 O", "area_angstrom2": 44.1, "film_principal_strains": [0.046, -0.0392], "angle_as_laid_between_film_shortest_in_plane_bond_and_face_shortest_repeat_degrees": 0.0, "k_mesh": [6, 3, 1], "electron_barrier_with_HSE06_edges_eV": 3.69, "ceramic_HSE06_gap_on_its_mesh_eV": 6.67, "barrier_range_over_the_middle_atoms_eV": 0.23, "barrier_definition": "The bulk's HSE06 conduction edge, lined up on the electrostatic potential at the slab's middle atoms, less the slab's r²SCAN+rVV10 Fermi level. The range is the span of those atoms' line-ups. That span is between single sites of a thin, relaxed slab, and isn't the mean's error. In 173 test designs the innermost atoms alone moved the mean by at most about 0.25 eV.", "bulk_HSE06_and_r2SCAN_edges_seconds_on_16_CPUs": 6, "structure_relaxed_by_PET_MAD": {"cell_angstrom": [[0.0, 4.562, 0.0], [-9.677, 0.0, 0.0], [0.0, 0.0, 27.463]], "elements": ["Li", "Li", "Li", "Li", "Li", "Li", "O", "O", "O", "Li", "Li", "Li", "O", "O", "O", "Li", "Li", "Li", "Li", "Li", "Li", "Li", "Li", "Li", "O", "O", "O", "Li", "Li", "Li", "Li", "Li", "Li", "O", "O", "O", "Li", "Li", "Li", "Li", "Li", "Li", "O", "O", "O", "Li", "Li", "Li", "O", "O", "O", "Li", "Li", "Li", "Cu", "Cu", "Cu", "Cu", "Cu", "Cu", "Cu", "Cu", "Cu", "Cu", "Cu", "Cu", "Cu", "Cu", "Cu", "Cu", "Cu", "Cu", "Cu", "Cu", "Cu", "Cu", "Cu", "Cu", "Cu", "Cu", "Cu", "Cu", "Cu", "Cu", "Cu", "Cu"], "positions_angstrom": [[-4.838, 1.026, 5.5], [-1.612, 1.026, 5.5], [-8.064, 1.026, 5.5], [-4.839, 3.53, 5.501], [-1.613, 3.53, 5.501], [-8.065, 3.53, 5.501], [-6.45, 4.559, 5.582], [-3.225, 4.559, 5.582], [-9.676, 4.559, 5.582], [-6.452, 3.417, 7.095], [-3.227, 3.417, 7.095], [-0.001, 3.417, 7.095], [-4.839, 2.279, 7.055], [-1.613, 2.279, 7.055], [-8.064, 2.279, 7.055], [-6.451, 1.14, 7.096], [-3.225, 1.14, 7.096], [-9.677, 1.14, 7.096], [-4.839, 1.14, 8.714], [-1.613, 1.14, 8.714], [-8.064, 1.14, 8.714], [-4.839, 3.421, 8.714], [-1.613, 3.421, 8.714], [-8.064, 3.421, 8.714], [-6.452, 0.0, 8.714], [-3.226, 0.0, 8.714], [0.0, 0.0, 8.714], [-6.451, 3.42, 10.322], [-3.233, 3.42, 10.312], [0.008, 3.42, 10.312], [-6.452, 1.142, 10.328], [-3.232, 1.142, 10.314], [0.006, 1.142, 10.314], [-4.842, 2.282, 10.344], [-1.612, 2.282, 10.324], [-8.058, 2.282, 10.344], [-4.841, 1.13, 11.946], [-1.612, 1.129, 11.899], [-8.062, 1.131, 11.945], [-4.84, 3.438, 11.944], [-1.612, 3.437, 11.893], [-8.062, 3.438, 11.943], [-6.45, 0.003, 12.015], [-3.221, 0.002, 11.966], [-9.679, 0.002, 11.966], [-6.452, 3.376, 13.614], [-3.197, 3.383, 13.525], [-0.028, 3.383, 13.525], [-4.785, 2.283, 13.519], [-1.611, 2.282, 13.445], [-8.114, 2.283, 13.518], [-6.452, 1.203, 13.623], [-3.197, 1.18, 13.528], [-9.705, 1.18, 13.528], [-6.449, 6.894, 16.012], [-5.243, 4.593, 15.878], [-8.775, 6.858, 15.626], [-7.656, 4.594, 15.878], [-11.288, 6.841, 15.527], [-10.078, 4.554, 15.886], [-13.802, 6.857, 15.624], [-12.498, 4.554, 15.886], [-6.451, 3.78, 17.925], [-5.212, 6.019, 17.9], [-8.871, 3.701, 17.848], [-7.69, 6.02, 17.899], [-11.289, 3.711, 17.854], [-10.089, 6.064, 17.778], [-13.708, 3.701, 17.847], [-12.491, 6.064, 17.778], [-6.451, 5.168, 19.907], [-5.241, 2.887, 19.907], [-8.87, 5.168, 19.907], [-7.661, 2.887, 19.907], [-11.29, 5.168, 19.907], [-10.08, 2.887, 19.907], [-13.709, 5.168, 19.907], [-12.499, 2.887, 19.907], [-6.451, 6.689, 21.963], [-5.242, 4.408, 21.963], [-8.87, 6.689, 21.963], [-7.661, 4.408, 21.963], [-11.29, 6.689, 21.963], [-10.08, 4.408, 21.963], [-13.709, 6.689, 21.963], [-12.499, 4.408, 21.963]]}, "structure_relaxed_by_DFT": {"cell_angstrom": [[0.0, 4.562, 0.0], [-9.677, 0.0, 0.0], [0.0, 0.0, 27.463]], "elements": ["Li", "Li", "Li", "Li", "Li", "Li", "O", "O", "O", "Li", "Li", "Li", "O", "O", "O", "Li", "Li", "Li", "Li", "Li", "Li", "Li", "Li", "Li", "O", "O", "O", "Li", "Li", "Li", "Li", "Li", "Li", "O", "O", "O", "Li", "Li", "Li", "Li", "Li", "Li", "O", "O", "O", "Li", "Li", "Li", "O", "O", "O", "Li", "Li", "Li", "Cu", "Cu", "Cu", "Cu", "Cu", "Cu", "Cu", "Cu", "Cu", "Cu", "Cu", "Cu", "Cu", "Cu", "Cu", "Cu", "Cu", "Cu", "Cu", "Cu", "Cu", "Cu", "Cu", "Cu", "Cu", "Cu", "Cu", "Cu", "Cu", "Cu", "Cu", "Cu"], "positions_angstrom": [[-4.838, 1.026, 5.5], [-1.612, 1.026, 5.5], [-8.064, 1.026, 5.5], [-4.839, 3.53, 5.501], [-1.613, 3.53, 5.501], [-8.065, 3.53, 5.501], [-6.45, 4.559, 5.582], [-3.225, 4.559, 5.582], [-9.676, 4.559, 5.582], [-6.452, 3.417, 7.095], [-3.227, 3.417, 7.095], [-0.001, 3.417, 7.095], [-4.839, 2.279, 7.055], [-1.613, 2.279, 7.055], [-8.064, 2.279, 7.055], [-6.451, 1.14, 7.096], [-3.225, 1.14, 7.096], [-9.677, 1.14, 7.096], [-4.839, 1.14, 8.714], [-1.613, 1.14, 8.714], [-8.064, 1.14, 8.714], [-4.839, 3.421, 8.714], [-1.613, 3.421, 8.714], [-8.064, 3.421, 8.714], [-6.452, 0.0, 8.714], [-3.226, 0.0, 8.714], [0.0, 0.0, 8.714], [-6.451, 3.422, 10.331], [-3.233, 3.422, 10.321], [0.007, 3.422, 10.321], [-6.451, 1.142, 10.332], [-3.233, 1.143, 10.322], [0.007, 1.143, 10.322], [-4.842, 2.282, 10.324], [-1.613, 2.282, 10.31], [-8.06, 2.282, 10.324], [-4.84, 1.133, 11.949], [-1.612, 1.132, 11.906], [-8.063, 1.133, 11.949], [-4.839, 3.435, 11.948], [-1.612, 3.436, 11.904], [-8.063, 3.435, 11.948], [-6.451, 0.003, 11.99], [-3.22, 0.003, 11.953], [-9.682, 0.003, 11.953], [-6.451, 3.38, 13.607], [-3.204, 3.384, 13.53], [-0.021, 3.384, 13.53], [-4.792, 2.285, 13.487], [-1.612, 2.285, 13.434], [-8.109, 2.285, 13.487], [-6.451, 1.2, 13.612], [-3.205, 1.185, 13.534], [-9.697, 1.185, 13.534], [-6.452, 6.891, 15.975], [-5.248, 4.593, 15.865], [-8.788, 6.863, 15.648], [-7.655, 4.593, 15.865], [-11.29, 6.849, 15.518], [-10.079, 4.564, 15.879], [-13.793, 6.863, 15.648], [-12.502, 4.564, 15.879], [-6.451, 3.764, 17.896], [-5.218, 6.024, 17.875], [-8.871, 3.706, 17.834], [-7.684, 6.024, 17.876], [-11.29, 3.71, 17.836], [-10.088, 6.059, 17.771], [-13.708, 3.706, 17.834], [-12.491, 6.059, 17.771], [-6.451, 5.162, 19.878], [-5.241, 2.881, 19.878], [-8.87, 5.162, 19.878], [-7.66, 2.881, 19.878], [-11.289, 5.162, 19.878], [-10.08, 2.881, 19.878], [-13.709, 5.162, 19.878], [-12.499, 2.881, 19.878], [-6.451, 6.683, 21.934], [-5.241, 4.402, 21.934], [-8.87, 6.683, 21.934], [-7.66, 4.402, 21.934], [-11.289, 6.683, 21.934], [-10.08, 4.402, 21.934], [-13.709, 6.683, 21.934], [-12.499, 4.402, 21.934]]}, "run_times": ["search of a film's placings with PET-MAD (86 atoms): 56 s on 16 vCPUs (AMD EPYC).", "r²SCAN+rVV10 relaxation of a slab, 5 runs (32 to 86 atoms): 35 to 186 s each on 16 vCPUs (AMD EPYC, Intel Xeon).", "r²SCAN+rVV10 levels of a slab (86 atoms): 145 s on 16 vCPUs (AMD EPYC)."]}